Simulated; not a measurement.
{"material": "amorphous Ba₀.₈Nb₀.₂O₁.₁₁N₀.₁₂ on 4H-SiC", "family": "amorphous insulators on GaN and silicon carbide", "design": {"channel": "4H-SiC", "host": "Ba", "guest": "Nb", "share": 0.2, "nitrogen": 0.1}, "what": "one periodic stack of amorphous Ba₀.₈Nb₀.₂O₁.₁₁N₀.₁₂ and 4H-SiC(0001), with two interfaces", "formula": "Ba32Nb8C120H24N6O55Si120", "method": "Quenched from the melt with the learned potential PET-MAD, and partly relaxed in r²SCAN with the channel's inner planes held. The barriers use this stack's line-up, HSE06 edges for the channel, and dielectric-dependent PBE0 edges for the vibrating glass. The channel is two mirrored halves, whose backs are capped with hydrogen and face each other across a gap.", "check_against_measurements": {"summary": "Barriers for holes were compared with 18 photoemission values from three groups, mostly of simple oxides on GaN. A change of insulator within one group's values was 0.63 eV off, against 1.03 eV for predicting no change, but among the metal oxides alone it was hardly better than predicting no change. Barriers for electrons failed the same check (1.6 eV off, no better than no change), and oxynitrides, the interface's own dipole and the other properties are unchecked.", "properties": {"barrier for holes": {"bar": "missed, with an error in a change of 0.63 eV, where 0.5 was allowed and predicting no change gives 1.03", "least_change_taken_as_resolved": "0.65 eV"}}, "failed": {"barrier for electrons": "an error in a change of 1.63 eV, against a bar of 0.50 and 1.60 for predicting no change"}}, "known_limit": "Against 12 measured cases on GaN and SiC, ten of this method's conduction edges were within about 0.8 eV, as often high as low. MgO's was about 3 eV too low, and that of an oxide of Al and Ti 1.5 eV too high. So a change in the barrier for electrons between insulators was no better than predicting none.", "caveats": ["By our own rule, a cell is partly crystallised if its cations' strongest Bragg peak is over half a perfect crystal's. Glassy ones have 0.15 to 0.4 of it, and some lie between.", "The hybrid's gaps of these glasses can miss those of real films by about 2 eV either way. Silica's is 9.9 eV against a measured 8.9 (Afanas'ev and Stesmans, 2000), and MgO's barriers on GaN are 2.3 eV for holes and 0.1 for electrons, against a measured 1.2 and 2.8 (Supardan and colleagues, 2019)."], "quench_ps": 13.8, "partly_crystallised": false, "strongest_bragg_peak_of_the_cations": 0.225, "barriers_ev": {"electrons": 0.215, "holes": 0.963}, "r2scan_gap_at_one_k_point_ev": 0.904, "largest_force_left_ev_angstrom": 0.227, "structure_from_learned_potential": {"lattice_angstrom": [[9.228, 5.328, 0.0], [-9.228, 5.328, 0.0], [0.0, 0.0, 55.845]], "sites_fractional": [["Si", 0.9991, 0.5075, 0.4924], ["Si", 0.1721, 0.8387, 0.492], ["Si", 0.0004, 0.0011, 0.4921], ["Si", 0.1684, 0.3306, 0.4924], ["Si", 0.3298, 0.6623, 0.4913], ["Si", 0.3344, 0.1722, 0.4913], ["Si", 0.5013, 0.5026, 0.4802], ["Si", 0.6567, 0.8287, 0.492], ["Si", 0.503, 0.0095, 0.4916], ["Si", 0.6683, 0.3384, 0.4898], ["Si", 0.8354, 0.6688, 0.4905], ["Si", 0.8313, 0.1718, 0.4931], ["C", 0.1668, 0.6683, 0.4801], ["C", 0.3363, 0.0062, 0.4798], ["C", 0.1658, 0.1667, 0.4796], ["C", 0.3319, 0.4987, 0.4787], ["C", 0.4955, 0.8352, 0.4804], ["C", 0.5015, 0.3351, 0.4782], ["C", 0.6694, 0.6708, 0.4787], ["C", 0.829, 0.0004, 0.4816], ["C", 0.6692, 0.172, 0.4795], ["C", 0.8338, 0.5031, 0.4792], ["C", 0.0015, 0.835, 0.4801], ["C", 0.0014, 0.3371, 0.4817], ["Si", 0.1665, 0.6673, 0.4462], ["Si", 0.3333, 0.0005, 0.4461], ["Si", 0.1657, 0.1658, 0.4461], ["Si", 0.3311, 0.4994, 0.4446], ["Si", 0.4989, 0.8346, 0.4463], ["Si", 0.5, 0.3317, 0.4444], ["Si", 0.6689, 0.6692, 0.4446], ["Si", 0.8324, 0.0008, 0.4468], ["Si", 0.6676, 0.1673, 0.4458], ["Si", 0.8344, 0.5006, 0.4456], ["Si", 0.001, 0.8339, 0.4462], ["Si", 0.9997, 0.3335, 0.4468], ["C", 0.1667, 0.5, 0.4345], ["C", 0.3333, 0.8333, 0.4345], ["C", 0.1667, 1.0, 0.4345], ["C", 0.3333, 0.3333, 0.4345], ["C", 0.5, 0.6667, 0.4345], ["C", 0.5, 0.1667, 0.4345], ["C", 0.6667, 0.5, 0.4345], ["C", 0.8333, 0.8333, 0.4345], ["C", 0.6667, 1.0, 0.4345], ["C", 0.8333, 0.3333, 0.4345], ["C", 0.0, 0.6667, 0.4345], ["C", 0.0, 0.1667, 0.4345], ["Si", 0.1667, 0.5, 0.4005], ["Si", 0.3333, 0.8333, 0.4005], ["Si", 0.1667, 1.0, 0.4005], ["Si", 0.3333, 0.3333, 0.4005], ["Si", 0.5, 0.6667, 0.4005], ["Si", 0.5, 0.1667, 0.4005], ["Si", 0.6667, 0.5, 0.4005], ["Si", 0.8333, 0.8333, 0.4005], ["Si", 0.6667, 1.0, 0.4005], ["Si", 0.8333, 0.3333, 0.4005], ["Si", 0.0, 0.6667, 0.4005], ["Si", 0.0, 0.1667, 0.4005], ["C", 0.1667, 0.6667, 0.3893], ["C", 0.3333, 0.0, 0.3893], ["C", 0.1667, 0.1667, 0.3893], ["C", 0.3333, 0.5, 0.3893], ["C", 0.5, 0.8333, 0.3893], ["C", 0.5, 0.3333, 0.3893], ["C", 0.6667, 0.6667, 0.3893], ["C", 0.8333, 0.0, 0.3893], ["C", 0.6667, 0.1667, 0.3893], ["C", 0.8333, 0.5, 0.3893], ["C", 0.0, 0.8333, 0.3893], ["C", 0.0, 0.3333, 0.3893], ["Si", 0.1667, 0.6667, 0.3554], ["Si", 0.3333, 0.0, 0.3554], ["Si", 0.1667, 0.1667, 0.3554], ["Si", 0.3333, 0.5, 0.3554], ["Si", 0.5, 0.8333, 0.3554], ["Si", 0.5, 0.3333, 0.3554], ["Si", 0.6667, 0.6667, 0.3554], ["Si", 0.8333, 0.0, 0.3554], ["Si", 0.6667, 0.1667, 0.3554], ["Si", 0.8333, 0.5, 0.3554], ["Si", 0.0, 0.8333, 0.3554], ["Si", 0.0, 0.3333, 0.3554], ["C", 1.0, 0.5, 0.3443], ["C", 0.1667, 0.8333, 0.3443], ["C", 0.0, 0.0, 0.3443], ["C", 0.1667, 0.3333, 0.3443], ["C", 0.3333, 0.6667, 0.3443], ["C", 0.3333, 0.1667, 0.3443], ["C", 0.5, 0.5, 0.3443], ["C", 0.6667, 0.8333, 0.3443], ["C", 0.5, 1.0, 0.3443], ["C", 0.6667, 0.3333, 0.3443], ["C", 0.8333, 0.6667, 0.3443], ["C", 0.8333, 0.1667, 0.3443], ["Si", 1.0, 0.5, 0.3104], ["Si", 0.1667, 0.8333, 0.3104], ["Si", 0.0, 0.0, 0.3104], ["Si", 0.1667, 0.3333, 0.3104], ["Si", 0.3333, 0.6667, 0.3104], ["Si", 0.3333, 0.1667, 0.3104], ["Si", 0.5, 0.5, 0.3104], ["Si", 0.6667, 0.8333, 0.3104], ["Si", 0.5, 1.0, 0.3104], ["Si", 0.6667, 0.3333, 0.3104], ["Si", 0.8333, 0.6667, 0.3104], ["Si", 0.8333, 0.1667, 0.3104], ["C", 0.1667, 0.6667, 0.2991], ["C", 0.3333, 0.0, 0.2991], ["C", 0.1667, 0.1667, 0.2991], ["C", 0.3333, 0.5, 0.2991], ["C", 0.5, 0.8333, 0.2991], ["C", 0.5, 0.3333, 0.2991], ["C", 0.6667, 0.6667, 0.2991], ["C", 0.8333, 0.0, 0.2991], ["C", 0.6667, 0.1667, 0.2991], ["C", 0.8333, 0.5, 0.2991], ["C", 0.0, 0.8333, 0.2991], ["C", 0.0, 0.3333, 0.2991], ["H", 0.1667, 0.6667, 0.2799], ["H", 0.3333, 0.0, 0.2799], ["H", 0.1667, 0.1667, 0.2799], ["H", 0.3333, 0.5, 0.2799], ["H", 0.5, 0.8333, 0.2799], ["H", 0.5, 0.3333, 0.2799], ["H", 0.6667, 0.6667, 0.2799], ["H", 0.8333, 0.0, 0.2799], ["H", 0.6667, 0.1667, 0.2799], ["H", 0.8333, 0.5, 0.2799], ["H", 0.0, 0.8333, 0.2799], ["H", 0.0, 0.3333, 0.2799], ["Si", 0.003, 0.503, 0.9992], ["Si", 0.1729, 0.8353, 0.999], ["Si", 0.9974, 0.9976, 0.9981], ["Si", 0.1632, 0.3324, 0.9994], ["Si", 0.3333, 0.6654, 0.0084], ["Si", 0.3324, 0.1669, 0.9982], ["Si", 0.494, 0.4942, 0.9986], ["Si", 0.6668, 0.8324, 0.9973], ["Si", 0.5013, 0.005, 0.9993], ["Si", 0.6668, 0.3386, 0.9989], ["Si", 0.8354, 0.6669, 0.0066], ["Si", 0.8326, 0.17, 0.9981], ["C", 0.1673, 0.6679, 0.0121], ["C", 0.3341, 0.0018, 0.0111], ["C", 0.1641, 0.165, 0.0103], ["C", 0.3327, 0.4975, 0.012], ["C", 0.5022, 0.8343, 0.0108], ["C", 0.4984, 0.3334, 0.0109], ["C", 0.6649, 0.6648, 0.01], ["C", 0.8308, 0.9992, 0.0098], ["C", 0.6677, 0.1709, 0.0106], ["C", 0.8357, 0.5006, 0.0118], ["C", 0.0033, 0.8342, 0.011], ["C", 0.9989, 0.3347, 0.0109], ["Si", 0.166, 0.667, 0.046], ["Si", 0.3339, 0.0013, 0.0446], ["Si", 0.1657, 0.166, 0.0443], ["Si", 0.3329, 0.4978, 0.0459], ["Si", 0.5019, 0.8354, 0.0455], ["Si", 0.4993, 0.3325, 0.0445], ["Si", 0.6659, 0.6664, 0.0451], ["Si", 0.8332, 0.0005, 0.0441], ["Si", 0.6667, 0.1677, 0.0444], ["Si", 0.8333, 0.4987, 0.0457], ["Si", 0.0017, 0.8349, 0.0454], ["Si", 0.9992, 0.3326, 0.0446], ["C", 0.1667, 0.5, 0.0563], ["C", 0.3333, 0.8333, 0.0563], ["C", 0.1667, 1.0, 0.0563], ["C", 0.3333, 0.3333, 0.0563], ["C", 0.5, 0.6667, 0.0563], ["C", 0.5, 0.1667, 0.0563], ["C", 0.6667, 0.5, 0.0563], ["C", 0.8333, 0.8333, 0.0563], ["C", 0.6667, 1.0, 0.0563], ["C", 0.8333, 0.3333, 0.0563], ["C", 0.0, 0.6667, 0.0563], ["C", 0.0, 0.1667, 0.0563], ["Si", 0.1667, 0.5, 0.0902], ["Si", 0.3333, 0.8333, 0.0902], ["Si", 0.1667, 1.0, 0.0902], ["Si", 0.3333, 0.3333, 0.0902], ["Si", 0.5, 0.6667, 0.0902], ["Si", 0.5, 0.1667, 0.0902], ["Si", 0.6667, 0.5, 0.0902], ["Si", 0.8333, 0.8333, 0.0902], ["Si", 0.6667, 1.0, 0.0902], ["Si", 0.8333, 0.3333, 0.0902], ["Si", 0.0, 0.6667, 0.0902], ["Si", 0.0, 0.1667, 0.0902], ["C", 0.1667, 0.6667, 0.1015], ["C", 0.3333, 0.0, 0.1015], ["C", 0.1667, 0.1667, 0.1015], ["C", 0.3333, 0.5, 0.1015], ["C", 0.5, 0.8333, 0.1015], ["C", 0.5, 0.3333, 0.1015], ["C", 0.6667, 0.6667, 0.1015], ["C", 0.8333, 0.0, 0.1015], ["C", 0.6667, 0.1667, 0.1015], ["C", 0.8333, 0.5, 0.1015], ["C", 0.0, 0.8333, 0.1015], ["C", 0.0, 0.3333, 0.1015], ["Si", 0.1667, 0.6667, 0.1353], ["Si", 0.3333, 0.0, 0.1353], ["Si", 0.1667, 0.1667, 0.1353], ["Si", 0.3333, 0.5, 0.1353], ["Si", 0.5, 0.8333, 0.1353], ["Si", 0.5, 0.3333, 0.1353], ["Si", 0.6667, 0.6667, 0.1353], ["Si", 0.8333, 0.0, 0.1353], ["Si", 0.6667, 0.1667, 0.1353], ["Si", 0.8333, 0.5, 0.1353], ["Si", 0.0, 0.8333, 0.1353], ["Si", 0.0, 0.3333, 0.1353], ["C", 1.0, 0.5, 0.1464], ["C", 0.1667, 0.8333, 0.1464], ["C", 0.0, 0.0, 0.1464], ["C", 0.1667, 0.3333, 0.1464], ["C", 0.3333, 0.6667, 0.1464], ["C", 0.3333, 0.1667, 0.1464], ["C", 0.5, 0.5, 0.1464], ["C", 0.6667, 0.8333, 0.1464], ["C", 0.5, 1.0, 0.1464], ["C", 0.6667, 0.3333, 0.1464], ["C", 0.8333, 0.6667, 0.1464], ["C", 0.8333, 0.1667, 0.1464], ["Si", 1.0, 0.5, 0.1803], ["Si", 0.1667, 0.8333, 0.1803], ["Si", 0.0, 0.0, 0.1803], ["Si", 0.1667, 0.3333, 0.1803], ["Si", 0.3333, 0.6667, 0.1803], ["Si", 0.3333, 0.1667, 0.1803], ["Si", 0.5, 0.5, 0.1803], ["Si", 0.6667, 0.8333, 0.1803], ["Si", 0.5, 1.0, 0.1803], ["Si", 0.6667, 0.3333, 0.1803], ["Si", 0.8333, 0.6667, 0.1803], ["Si", 0.8333, 0.1667, 0.1803], ["C", 0.1667, 0.6667, 0.1916], ["C", 0.3333, 0.0, 0.1916], ["C", 0.1667, 0.1667, 0.1916], ["C", 0.3333, 0.5, 0.1916], ["C", 0.5, 0.8333, 0.1916], ["C", 0.5, 0.3333, 0.1916], ["C", 0.6667, 0.6667, 0.1916], ["C", 0.8333, 0.0, 0.1916], ["C", 0.6667, 0.1667, 0.1916], ["C", 0.8333, 0.5, 0.1916], ["C", 0.0, 0.8333, 0.1916], ["C", 0.0, 0.3333, 0.1916], ["H", 0.1667, 0.6667, 0.2108], ["H", 0.3333, 0.0, 0.2108], ["H", 0.1667, 0.1667, 0.2108], ["H", 0.3333, 0.5, 0.2108], ["H", 0.5, 0.8333, 0.2108], ["H", 0.5, 0.3333, 0.2108], ["H", 0.6667, 0.6667, 0.2108], ["H", 0.8333, 0.0, 0.2108], ["H", 0.6667, 0.1667, 0.2108], ["H", 0.8333, 0.5, 0.2108], ["H", 0.0, 0.8333, 0.2108], ["H", 0.0, 0.3333, 0.2108], ["Ba", 0.7843, 0.7105, 0.6684], ["O", 0.0031, 0.402, 0.676], ["Ba", 0.6221, 0.4064, 0.5995], ["O", 0.4543, 0.3347, 0.9269], ["O", 0.1144, 0.3362, 0.6233], ["O", 0.7759, 0.4362, 0.9107], ["Ba", 0.4023, 0.6059, 0.6256], ["O", 0.1753, 0.9607, 0.7543], ["O", 0.3212, 0.628, 0.5196], ["O", 0.2894, 0.9248, 0.5927], ["Ba", 0.3648, 0.8118, 0.5469], ["Ba", 0.0586, 0.168, 0.6692], ["O", 0.0386, 0.1473, 0.5775], ["O", 0.8355, 0.1776, 0.9691], ["Ba", 0.1787, 0.9853, 0.9385], ["Ba", 0.0592, 0.385, 0.5521], ["O", 0.501, 0.1751, 0.5652], ["O", 0.5046, 0.9979, 0.9708], ["N", 0.5982, 0.1533, 0.6166], ["Ba", 0.5689, 0.1784, 0.9384], ["N", 0.3093, 0.5133, 0.9271], ["Ba", 0.6265, 0.9542, 0.65], ["O", 0.014, 0.5266, 0.9711], ["Ba", 0.8779, 0.8195, 0.6025], ["O", 0.2307, 0.728, 0.6313], ["O", 0.8198, 0.1828, 0.5229], ["Ba", 0.0127, 0.9266, 0.7156], ["O", 0.9872, 0.9722, 0.9696], ["Nb", 0.1602, 0.2262, 0.6039], ["O", 0.506, 0.6406, 0.7294], ["Ba", 0.3587, 0.468, 0.6975], ["O", 0.7149, 0.4569, 0.6463], ["O", 0.1279, 0.1989, 0.9301], ["O", 0.4248, 0.0645, 0.8135], ["N", 0.8034, 0.3878, 0.5611], ["O", 0.0423, 0.7175, 0.5644], ["N", 0.5632, 0.1589, 0.676], ["Nb", 0.6622, 0.2149, 0.5448], ["Nb", 0.3063, 0.3586, 0.9419], ["O", 0.6601, 0.3444, 0.5191], ["Ba", 0.3612, 0.8232, 0.8124], ["O", 0.1761, 0.3526, 0.971], ["O", 0.9842, 0.5238, 0.5215], ["O", 0.3964, 0.8045, 0.8521], ["O", 0.7097, 0.292, 0.8595], ["O", 0.1891, 0.8487, 0.5206], ["Ba", 0.366, 0.7526, 0.9508], ["O", 0.1894, 0.1863, 0.7079], ["O", 0.3495, 0.3465, 0.5926], ["N", 0.5397, 0.2982, 0.767], ["O", 0.5222, 0.0353, 0.5208], ["Ba", 0.4816, 0.031, 0.8731], ["Nb", 0.1583, 0.7189, 0.6008], ["Ba", 0.805, 0.9518, 0.5483], ["Ba", 0.0107, 0.3852, 0.9379], ["O", 0.668, 0.0689, 0.5664], ["O", 0.4751, 0.4916, 0.97], ["O", 0.9415, 0.6121, 0.7233], ["Ba", 0.3922, 0.1291, 0.7205], ["Nb", 0.8777, 0.5857, 0.5479], ["Nb", 0.5193, 0.0293, 0.5922], ["Ba", 0.6562, 0.2714, 0.8023], ["Nb", 0.5598, 0.3296, 0.6676], ["Ba", 0.2823, 0.6313, 0.8868], ["Ba", 0.2881, 0.0134, 0.6456], ["Nb", 0.8186, 0.3397, 0.8873], ["O", 0.3595, 0.883, 0.912], ["O", 0.6283, 0.7896, 0.5202], ["O", 0.7396, 0.6152, 0.5655], ["O", 0.2094, 0.5992, 0.5855], ["Ba", 0.8342, 0.0102, 0.9397], ["O", 0.8093, 0.9647, 0.6835], ["O", 0.0712, 0.875, 0.6731], ["O", 0.5164, 0.8633, 0.6029], ["O", 0.0183, 0.4403, 0.885], ["O", 0.8211, 0.6588, 0.5197], ["O", 0.0044, 0.0019, 0.521], ["Ba", 0.8239, 0.3569, 0.7065], ["O", 0.3583, 0.2055, 0.5194], ["O", 0.3324, 0.1689, 0.9694], ["O", 0.1813, 0.828, 0.9707], ["Ba", 0.1703, 0.6937, 0.6798], ["O", 0.9651, 0.6358, 0.6109], ["Ba", 0.2057, 0.0384, 0.5506], ["Ba", 0.6642, 0.5442, 0.7419], ["Ba", 0.9008, 0.3864, 0.6347], ["O", 0.1097, 0.0601, 0.6216], ["O", 0.6801, 0.3679, 0.9706], ["Ba", 0.5598, 0.866, 0.7099], ["O", 0.6862, 0.7395, 0.6294], ["O", 0.4383, 0.7168, 0.6711], ["O", 0.3738, 0.2897, 0.6554], ["O", 0.6533, 0.8167, 0.9685], ["O", 0.753, 0.1633, 0.9037], ["O", 0.1899, 0.3365, 0.5209], ["Ba", 0.2884, 0.1529, 0.7829], ["Ba", 0.4757, 0.475, 0.5362], ["N", 0.5938, 0.4319, 0.6969], ["Ba", 0.6844, 0.5566, 0.9417], ["Ba", 0.161, 0.7277, 0.7479], ["O", 0.3155, 0.8545, 0.7153]]}, "structure_after_r2scan": {"lattice_angstrom": [[9.228, 5.328, 0.0], [-9.228, 5.328, 0.0], [0.0, 0.0, 55.845]], "sites_fractional": [["Si", 0.9998, 0.5035, 0.492], ["Si", 0.1723, 0.8337, 0.4916], ["Si", 0.0017, 0.9992, 0.4922], ["Si", 0.1719, 0.3294, 0.4919], ["Si", 0.3285, 0.6591, 0.4905], ["Si", 0.332, 0.1655, 0.4911], ["Si", 0.5011, 0.5019, 0.482], ["Si", 0.6571, 0.8291, 0.4919], ["Si", 0.5023, 0.0059, 0.4912], ["Si", 0.6685, 0.3353, 0.4906], ["Si", 0.8366, 0.6666, 0.4911], ["Si", 0.832, 0.1678, 0.4926], ["C", 0.1656, 0.6648, 0.4794], ["C", 0.3356, 0.0023, 0.4795], ["C", 0.166, 0.1639, 0.4794], ["C", 0.3325, 0.497, 0.478], ["C", 0.4953, 0.833, 0.48], ["C", 0.5009, 0.3336, 0.4792], ["C", 0.6698, 0.6692, 0.4794], ["C", 0.8304, 0.9982, 0.4814], ["C", 0.6692, 0.1697, 0.4795], ["C", 0.8334, 0.5002, 0.4795], ["C", 0.002, 0.8329, 0.4803], ["C", 0.0026, 0.3344, 0.4816], ["Si", 0.1661, 0.6667, 0.446], ["Si", 0.3331, 0.9998, 0.446], ["Si", 0.1657, 0.1652, 0.446], ["Si", 0.3318, 0.4992, 0.4445], ["Si", 0.4988, 0.8342, 0.4461], ["Si", 0.4998, 0.3321, 0.4448], ["Si", 0.6685, 0.6685, 0.4449], ["Si", 0.8327, 0.0003, 0.4468], ["Si", 0.6678, 0.1673, 0.4459], ["Si", 0.8342, 0.5001, 0.4459], ["Si", 0.001, 0.8333, 0.4463], ["Si", 0.0002, 0.3331, 0.4468], ["C", 0.1667, 0.5, 0.4345], ["C", 0.3333, 0.8333, 0.4345], ["C", 0.1667, 1.0, 0.4345], ["C", 0.3333, 0.3333, 0.4345], ["C", 0.5, 0.6667, 0.4345], ["C", 0.5, 0.1667, 0.4345], ["C", 0.6667, 0.5, 0.4345], ["C", 0.8333, 0.8333, 0.4345], ["C", 0.6667, 1.0, 0.4345], ["C", 0.8333, 0.3333, 0.4345], ["C", 0.0, 0.6667, 0.4345], ["C", 0.0, 0.1667, 0.4345], ["Si", 0.1667, 0.5, 0.4005], ["Si", 0.3333, 0.8333, 0.4005], ["Si", 0.1667, 1.0, 0.4005], ["Si", 0.3333, 0.3333, 0.4005], ["Si", 0.5, 0.6667, 0.4005], ["Si", 0.5, 0.1667, 0.4005], ["Si", 0.6667, 0.5, 0.4005], ["Si", 0.8333, 0.8333, 0.4005], ["Si", 0.6667, 1.0, 0.4005], ["Si", 0.8333, 0.3333, 0.4005], ["Si", 0.0, 0.6667, 0.4005], ["Si", 0.0, 0.1667, 0.4005], ["C", 0.1667, 0.6667, 0.3893], ["C", 0.3333, 0.0, 0.3893], ["C", 0.1667, 0.1667, 0.3893], ["C", 0.3333, 0.5, 0.3893], ["C", 0.5, 0.8333, 0.3893], ["C", 0.5, 0.3333, 0.3893], ["C", 0.6667, 0.6667, 0.3893], ["C", 0.8333, 0.0, 0.3893], ["C", 0.6667, 0.1667, 0.3893], ["C", 0.8333, 0.5, 0.3893], ["C", 0.0, 0.8333, 0.3893], ["C", 0.0, 0.3333, 0.3893], ["Si", 0.1667, 0.6667, 0.3554], ["Si", 0.3333, 0.0, 0.3554], ["Si", 0.1667, 0.1667, 0.3554], ["Si", 0.3333, 0.5, 0.3554], ["Si", 0.5, 0.8333, 0.3554], ["Si", 0.5, 0.3333, 0.3554], ["Si", 0.6667, 0.6667, 0.3554], ["Si", 0.8333, 0.0, 0.3554], ["Si", 0.6667, 0.1667, 0.3554], ["Si", 0.8333, 0.5, 0.3554], ["Si", 0.0, 0.8333, 0.3554], ["Si", 0.0, 0.3333, 0.3554], ["C", 1.0, 0.5, 0.3443], ["C", 0.1667, 0.8333, 0.3443], ["C", 0.0, 0.0, 0.3443], ["C", 0.1667, 0.3333, 0.3443], ["C", 0.3333, 0.6667, 0.3443], ["C", 0.3333, 0.1667, 0.3443], ["C", 0.5, 0.5, 0.3443], ["C", 0.6667, 0.8333, 0.3443], ["C", 0.5, 1.0, 0.3443], ["C", 0.6667, 0.3333, 0.3443], ["C", 0.8333, 0.6667, 0.3443], ["C", 0.8333, 0.1667, 0.3443], ["Si", 1.0, 0.5, 0.3104], ["Si", 0.1667, 0.8333, 0.3104], ["Si", 0.0, 0.0, 0.3104], ["Si", 0.1667, 0.3333, 0.3104], ["Si", 0.3333, 0.6667, 0.3104], ["Si", 0.3333, 0.1667, 0.3104], ["Si", 0.5, 0.5, 0.3104], ["Si", 0.6667, 0.8333, 0.3104], ["Si", 0.5, 1.0, 0.3104], ["Si", 0.6667, 0.3333, 0.3104], ["Si", 0.8333, 0.6667, 0.3104], ["Si", 0.8333, 0.1667, 0.3104], ["C", 0.1667, 0.6667, 0.2991], ["C", 0.3333, 0.0, 0.2991], ["C", 0.1667, 0.1667, 0.2991], ["C", 0.3333, 0.5, 0.2991], ["C", 0.5, 0.8333, 0.2991], ["C", 0.5, 0.3333, 0.2991], ["C", 0.6667, 0.6667, 0.2991], ["C", 0.8333, 0.0, 0.2991], ["C", 0.6667, 0.1667, 0.2991], ["C", 0.8333, 0.5, 0.2991], ["C", 0.0, 0.8333, 0.2991], ["C", 0.0, 0.3333, 0.2991], ["H", 0.1667, 0.6667, 0.2799], ["H", 0.3333, 0.0, 0.2799], ["H", 0.1667, 0.1667, 0.2799], ["H", 0.3333, 0.5, 0.2799], ["H", 0.5, 0.8333, 0.2799], ["H", 0.5, 0.3333, 0.2799], ["H", 0.6667, 0.6667, 0.2799], ["H", 0.8333, 0.0, 0.2799], ["H", 0.6667, 0.1667, 0.2799], ["H", 0.8333, 0.5, 0.2799], ["H", 0.0, 0.8333, 0.2799], ["H", 0.0, 0.3333, 0.2799], ["Si", 0.003, 0.5026, 0.999], ["Si", 0.1709, 0.8352, 0.9992], ["Si", 0.9964, 0.9971, 0.9982], ["Si", 0.1626, 0.3323, 0.9993], ["Si", 0.3328, 0.6652, 0.008], ["Si", 0.3317, 0.1663, 0.9982], ["Si", 0.4928, 0.4936, 0.9987], ["Si", 0.6657, 0.8314, 0.9975], ["Si", 0.4999, 0.0037, 0.9992], ["Si", 0.666, 0.3382, 0.9989], ["Si", 0.8351, 0.6668, 0.0065], ["Si", 0.8317, 0.1693, 0.9982], ["C", 0.1669, 0.6677, 0.012], ["C", 0.3334, 0.0015, 0.0111], ["C", 0.1637, 0.1651, 0.0102], ["C", 0.3317, 0.4974, 0.0119], ["C", 0.5014, 0.834, 0.0109], ["C", 0.4978, 0.3329, 0.0108], ["C", 0.6642, 0.664, 0.01], ["C", 0.8302, 0.9991, 0.0098], ["C", 0.6666, 0.17, 0.0105], ["C", 0.8354, 0.5003, 0.0116], ["C", 0.0022, 0.8342, 0.0112], ["C", 0.9982, 0.334, 0.0107], ["Si", 0.1661, 0.6668, 0.0458], ["Si", 0.3337, 0.0012, 0.0445], ["Si", 0.1654, 0.166, 0.0441], ["Si", 0.3326, 0.4978, 0.0458], ["Si", 0.5015, 0.8351, 0.0454], ["Si", 0.4992, 0.3324, 0.0444], ["Si", 0.6659, 0.666, 0.0451], ["Si", 0.833, 0.0005, 0.044], ["Si", 0.6663, 0.1676, 0.0443], ["Si", 0.8334, 0.4987, 0.0455], ["Si", 0.0015, 0.8348, 0.0454], ["Si", 0.9992, 0.3326, 0.0444], ["C", 0.1667, 0.5, 0.0563], ["C", 0.3333, 0.8333, 0.0563], ["C", 0.1667, 1.0, 0.0563], ["C", 0.3333, 0.3333, 0.0563], ["C", 0.5, 0.6667, 0.0563], ["C", 0.5, 0.1667, 0.0563], ["C", 0.6667, 0.5, 0.0563], ["C", 0.8333, 0.8333, 0.0563], ["C", 0.6667, 1.0, 0.0563], ["C", 0.8333, 0.3333, 0.0563], ["C", 0.0, 0.6667, 0.0563], ["C", 0.0, 0.1667, 0.0563], ["Si", 0.1667, 0.5, 0.0902], ["Si", 0.3333, 0.8333, 0.0902], ["Si", 0.1667, 1.0, 0.0902], ["Si", 0.3333, 0.3333, 0.0902], ["Si", 0.5, 0.6667, 0.0902], ["Si", 0.5, 0.1667, 0.0902], ["Si", 0.6667, 0.5, 0.0902], ["Si", 0.8333, 0.8333, 0.0902], ["Si", 0.6667, 1.0, 0.0902], ["Si", 0.8333, 0.3333, 0.0902], ["Si", 0.0, 0.6667, 0.0902], ["Si", 0.0, 0.1667, 0.0902], ["C", 0.1667, 0.6667, 0.1015], ["C", 0.3333, 0.0, 0.1015], ["C", 0.1667, 0.1667, 0.1015], ["C", 0.3333, 0.5, 0.1015], ["C", 0.5, 0.8333, 0.1015], ["C", 0.5, 0.3333, 0.1015], ["C", 0.6667, 0.6667, 0.1015], ["C", 0.8333, 0.0, 0.1015], ["C", 0.6667, 0.1667, 0.1015], ["C", 0.8333, 0.5, 0.1015], ["C", 0.0, 0.8333, 0.1015], ["C", 0.0, 0.3333, 0.1015], ["Si", 0.1667, 0.6667, 0.1353], ["Si", 0.3333, 0.0, 0.1353], ["Si", 0.1667, 0.1667, 0.1353], ["Si", 0.3333, 0.5, 0.1353], ["Si", 0.5, 0.8333, 0.1353], ["Si", 0.5, 0.3333, 0.1353], ["Si", 0.6667, 0.6667, 0.1353], ["Si", 0.8333, 0.0, 0.1353], ["Si", 0.6667, 0.1667, 0.1353], ["Si", 0.8333, 0.5, 0.1353], ["Si", 0.0, 0.8333, 0.1353], ["Si", 0.0, 0.3333, 0.1353], ["C", 1.0, 0.5, 0.1464], ["C", 0.1667, 0.8333, 0.1464], ["C", 0.0, 0.0, 0.1464], ["C", 0.1667, 0.3333, 0.1464], ["C", 0.3333, 0.6667, 0.1464], ["C", 0.3333, 0.1667, 0.1464], ["C", 0.5, 0.5, 0.1464], ["C", 0.6667, 0.8333, 0.1464], ["C", 0.5, 1.0, 0.1464], ["C", 0.6667, 0.3333, 0.1464], ["C", 0.8333, 0.6667, 0.1464], ["C", 0.8333, 0.1667, 0.1464], ["Si", 1.0, 0.5, 0.1803], ["Si", 0.1667, 0.8333, 0.1803], ["Si", 0.0, 0.0, 0.1803], ["Si", 0.1667, 0.3333, 0.1803], ["Si", 0.3333, 0.6667, 0.1803], ["Si", 0.3333, 0.1667, 0.1803], ["Si", 0.5, 0.5, 0.1803], ["Si", 0.6667, 0.8333, 0.1803], ["Si", 0.5, 1.0, 0.1803], ["Si", 0.6667, 0.3333, 0.1803], ["Si", 0.8333, 0.6667, 0.1803], ["Si", 0.8333, 0.1667, 0.1803], ["C", 0.1667, 0.6667, 0.1916], ["C", 0.3333, 0.0, 0.1916], ["C", 0.1667, 0.1667, 0.1916], ["C", 0.3333, 0.5, 0.1916], ["C", 0.5, 0.8333, 0.1916], ["C", 0.5, 0.3333, 0.1916], ["C", 0.6667, 0.6667, 0.1916], ["C", 0.8333, 0.0, 0.1916], ["C", 0.6667, 0.1667, 0.1916], ["C", 0.8333, 0.5, 0.1916], ["C", 0.0, 0.8333, 0.1916], ["C", 0.0, 0.3333, 0.1916], ["H", 0.1667, 0.6667, 0.2108], ["H", 0.3333, 0.0, 0.2108], ["H", 0.1667, 0.1667, 0.2108], ["H", 0.3333, 0.5, 0.2108], ["H", 0.5, 0.8333, 0.2108], ["H", 0.5, 0.3333, 0.2108], ["H", 0.6667, 0.6667, 0.2108], ["H", 0.8333, 0.0, 0.2108], ["H", 0.6667, 0.1667, 0.2108], ["H", 0.8333, 0.5, 0.2108], ["H", 0.0, 0.8333, 0.2108], ["H", 0.0, 0.3333, 0.2108], ["Ba", 0.8055, 0.6693, 0.6679], ["O", 0.0345, 0.362, 0.6769], ["Ba", 0.6465, 0.3853, 0.6015], ["O", 0.4515, 0.3341, 0.9271], ["O", 0.1428, 0.3035, 0.6255], ["O", 0.7745, 0.4438, 0.9095], ["Ba", 0.4191, 0.5763, 0.6248], ["O", 0.1929, 0.9001, 0.7611], ["O", 0.3145, 0.6195, 0.5184], ["O", 0.3064, 0.8895, 0.593], ["Ba", 0.3829, 0.7994, 0.5458], ["Ba", 0.0889, 0.1277, 0.6708], ["O", 0.0491, 0.1231, 0.579], ["O", 0.8336, 0.176, 0.9691], ["Ba", 0.1782, 0.9862, 0.9388], ["Ba", 0.0549, 0.3564, 0.5509], ["O", 0.507, 0.1445, 0.566], ["O", 0.5018, 0.994, 0.9707], ["N", 0.62, 0.1238, 0.6166], ["Ba", 0.567, 0.1772, 0.939], ["N", 0.3066, 0.5133, 0.9264], ["Ba", 0.6529, 0.9266, 0.6495], ["O", 0.0164, 0.5258, 0.9708], ["Ba", 0.8933, 0.789, 0.6018], ["O", 0.2373, 0.6828, 0.6305], ["O", 0.8203, 0.1741, 0.5224], ["Ba", 0.0439, 0.8754, 0.7167], ["O", 0.9849, 0.9704, 0.9697], ["Nb", 0.1801, 0.1956, 0.6042], ["O", 0.5446, 0.6044, 0.7284], ["Ba", 0.3892, 0.4225, 0.6986], ["O", 0.7433, 0.4121, 0.6491], ["O", 0.1255, 0.1986, 0.9298], ["O", 0.3926, 0.0819, 0.8175], ["N", 0.8065, 0.3692, 0.5607], ["O", 0.0419, 0.6956, 0.565], ["N", 0.5844, 0.1059, 0.6774], ["Nb", 0.6667, 0.1935, 0.5444], ["Nb", 0.3031, 0.3588, 0.9417], ["O", 0.6603, 0.3376, 0.5201], ["Ba", 0.2915, 0.8365, 0.8127], ["O", 0.1739, 0.3515, 0.9707], ["O", 0.985, 0.5136, 0.5213], ["O", 0.3574, 0.8165, 0.8518], ["O", 0.6915, 0.2842, 0.8596], ["O", 0.1927, 0.8367, 0.5201], ["Ba", 0.352, 0.7463, 0.9516], ["O", 0.2203, 0.1417, 0.7124], ["O", 0.3662, 0.3173, 0.5918], ["N", 0.5547, 0.2613, 0.7664], ["O", 0.5209, 0.029, 0.5204], ["Ba", 0.4469, 0.041, 0.8733], ["Nb", 0.1678, 0.6849, 0.6001], ["Ba", 0.8102, 0.9105, 0.5493], ["Ba", 0.0033, 0.3782, 0.9378], ["O", 0.6843, 0.0502, 0.5652], ["O", 0.4717, 0.4904, 0.97], ["O", 0.9793, 0.5769, 0.7232], ["Ba", 0.431, 0.0903, 0.722], ["Nb", 0.8787, 0.566, 0.5474], ["Nb", 0.5394, 0.0031, 0.5919], ["Ba", 0.6383, 0.2569, 0.8084], ["Nb", 0.5862, 0.28, 0.6695], ["Ba", 0.2679, 0.6397, 0.8866], ["Ba", 0.3088, 0.9704, 0.6452], ["Nb", 0.8084, 0.3373, 0.8869], ["O", 0.3428, 0.8826, 0.9124], ["O", 0.6281, 0.7998, 0.5203], ["O", 0.7414, 0.5948, 0.5658], ["O", 0.2152, 0.565, 0.584], ["Ba", 0.8288, 0.0046, 0.9405], ["O", 0.8354, 0.9252, 0.682], ["O", 0.0959, 0.8365, 0.674], ["O", 0.5416, 0.8365, 0.6019], ["O", 0.0059, 0.4364, 0.8819], ["O", 0.8269, 0.6586, 0.5205], ["O", 0.0089, 0.0008, 0.5211], ["Ba", 0.8554, 0.3176, 0.7071], ["O", 0.3524, 0.1846, 0.5197], ["O", 0.3326, 0.1682, 0.9694], ["O", 0.1747, 0.8273, 0.9708], ["Ba", 0.1965, 0.6536, 0.6811], ["O", 0.9746, 0.6014, 0.6107], ["Ba", 0.207, 0.0089, 0.5504], ["Ba", 0.6981, 0.505, 0.7421], ["Ba", 0.9365, 0.3623, 0.635], ["O", 0.1356, 0.0283, 0.6213], ["O", 0.6802, 0.3679, 0.9705], ["Ba", 0.5868, 0.8275, 0.7089], ["O", 0.6973, 0.6792, 0.6285], ["O", 0.4608, 0.6836, 0.6708], ["O", 0.399, 0.2429, 0.6585], ["O", 0.6509, 0.8133, 0.9687], ["O", 0.7515, 0.1673, 0.9046], ["O", 0.2008, 0.3327, 0.5202], ["Ba", 0.2948, 0.1457, 0.7768], ["Ba", 0.4661, 0.427, 0.5394], ["N", 0.6203, 0.3796, 0.699], ["Ba", 0.6809, 0.5568, 0.9425], ["Ba", 0.1912, 0.6787, 0.7495], ["O", 0.3386, 0.8113, 0.7173]]}, "definitions": "The barrier for holes is the channel's valence edge less the insulator's, and that for electrons is the insulator's conduction edge less the channel's. By our own rule, the glass's valence edge passes over one filled level for every 20 anions, which in oxides usually puts it 0.2 to 0.7 eV under the highest, and with nitrogen can put it further. Its conduction edge passes over up to as many empty levels that are spread over fewer than ten atoms.", "run_times": ["r²SCAN and HSE06 on the channel's crystal (8 atoms): 8 s on 16 vCPUs (Intel Xeon).", "melt, quench and vibrations of the glass with PET-MAD, 6 runs (90 atoms): 1,623 to 1,801 s each on 4 vCPUs (AMD EPYC).", "r²SCAN relaxation of the glass in the DFT code, 6 runs (90 atoms): 170 to 760 s each on 16 vCPUs (AMD EPYC, Intel Xeon).", "levels of the glass in the DFT code, once with HSE06 and twice with dielectric-dependent PBE0, 6 runs (90 atoms): 284 to 591 s each on 16 vCPUs (AMD EPYC, Intel Xeon).", "melt and quench of the insulator on the channel with PET-MAD, 10 runs (269 atoms): 977 to 3,625 s each on 16 vCPUs (AMD EPYC).", "r²SCAN relaxation of the stack in the DFT code, 10 runs (365 atoms): 337 to 816 s each on 16 vCPUs (AMD EPYC, Intel Xeon)."]}